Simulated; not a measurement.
{"formula": "Ca3Rh2Si2", "space_group": "Pbcm", "property": "orbital make-up of the electronic states", "method": {"name": "r²SCAN, with Löwdin's projections of the states", "program": "our DFT code", "known_error": "In our tests on 61 crystals, our DFT code and VASP agreed within 0.05 eV on a centre and 1 point on a share nine times in ten, but another choice of orbitals often changes a share by 10 to 60% of itself, and typically moves a centre by 0.1 eV, or by 0.3 for an early metal's d and 0.7 for a metal's p."}, "notes": ["Our DFT code projects the states on free atoms' orbitals, made orthogonal by Löwdin's method, and our own script averages over energy, so counts and shares are approximate.", "A shell's centre is the mean energy of the middle 80% of its filled states, over all its element's atoms, and its marks are the means around their 10% and 90% points. Its count includes its share of the bonds, so a formally empty shell has one too.", "Energies are from the Fermi level, and states are counted down to −12 eV, or −17 for Si 3p. A shell may have gaps between its marks, so its centre is a mean and needn't be a level. Weight in a distant band can pull a mark far out, and the centre too.", "Densities of states are of both spins, and are converged to about 5%, except beside narrow peaks and in dips. Those at the Fermi level are averaged over about 0.1 eV, so beside a steep edge they take in its tail.", "The rest of the states lies in shells that aren't named, such as most elements' outer s, or in no orbital, as between the atoms. Most metals' empty p shells aren't projected on, so their neighbours' counts and shares take in part of that weight.", "The empty d shell of Ca is projected on for the shares, and not for the counts.", "The d shell of Ca is wide enough to take in part of the neighbours' states, so its weight at the Fermi level can be too high."], "values": {"filled_shells": {"Rh 4d": {"electrons_per_atom": 8.7, "centre_eV": -2.42, "lower_mark_eV": -4.0, "upper_mark_eV": -1.1}, "Si 3p": {"electrons_per_atom": 3.5, "centre_eV": -2.45, "lower_mark_eV": -4.3, "upper_mark_eV": -0.4}}, "states_at_the_fermi_level_per_eV_per_atom": 0.35, "mean_states_per_eV_per_atom_in_ranges_from_the_fermi_level": {"−1.5 to 0 eV": 0.58, "−0.3 to 0 eV": 0.48, "0 to 0.3 eV": 0.31, "0 to 1.5 eV": 0.45}, "shares_at_the_fermi_level_percent": {"Si 3p": 36, "Rh 4d": 29, "Ca 3d": 22, "the rest": 13}, "states_at_the_fermi_level_per_eV_per_atom_of_its_element": {"Ca 3d": 0.19, "Rh 4d": 0.36, "Si 3p": 0.45}}, "structure": {"cell": {"a": 5.766, "b": 7.632, "c": 13.317}, "sites": [["Ca", "4d", 0.1362, 0.2274, 0.25], ["Ca", "8e", 0.3665, 0.6097, 0.6004], ["Rh", "8e", 0.1359, 0.5243, 0.0898], ["Si", "4c", 0.0859, 0.25, 0], ["Si", "4d", 0.3353, 0.5785, 0.25]], "relaxed_in": "r²SCAN", "starting_structure": "a calculated one from the Alexandria database"}, "ground_state": {"method": "r²SCAN", "program": "our DFT code", "energy_above_hull_meV_per_atom": 0, "magnetic_order": "none"}, "notes_on_the_results": {"notes": ["Within 1.5 eV of the Fermi level the density of states, per eV and atom and averaged over about 0.1 eV, is highest (0.82) at +1.40 eV. Within 1.5 eV of the Fermi level it is lowest (0.23) at +0.50 eV."]}, "run_times": {"this_property": ["Our DFT code, r²SCAN single point with density of states, 2 runs (28 atoms, 90 k-points, 540-point k-mesh for the density of states): 83 to 94 s each on 16 vCPUs (Intel Xeon).", "Of these, the runs added for the analysis of the shells (methods run: r²SCAN) used 22 vCPU-minutes.", "Of these, the runs added for the analysis of the Fermi level (methods run: r²SCAN) used 25 vCPU-minutes.", "A calculation may also rest on runs that weren't added for it."]}}